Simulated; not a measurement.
{"series": "A film of a polar (Pca2₁) fluorite-type crystal (001), 8 cation planes thick, at the polar bulk's lattice, between Si-ended MoSi₂(001) electrodes", "what_changes": "the film", "about": "These values are gathered from the members' own records, and the series may have further members that aren't given here. A pair of members is compared in the methods that have both. The methods disagree on it if two put it in opposite orders, each by more than any stated margin, and it's otherwise too close to tell if one is within that margin. Signs are counted likewise. A percentage is null where the mean size is within the margin. Agreement between methods doesn't show that they're right.", "quantities": [{"quantity": "the electron barrier at the top electrode, with the polarisation pointing towards it, with HSE06's band edges, in eV", "methods_and_checks": ["Each is a shorted, periodic stack at 0 K, relaxed in r²SCAN+rVV10 in VASP from one domain, with interfaces that the learned potential PET-MAD proposed. The other methods are single points on that structure. The electrodes are strained onto the film, by amounts and in cells that can differ between members. An alloy is one ordered arrangement. A stack with an electrode of pure Fe, Co or Ni has collinear spin, and any other has no spin, even if it's magnetic. A barrier is the distance from the Fermi level to the film's band edge, extrapolated to its outermost cations along the straight line of the electrostatic potential at its middle's atoms, whose slope is the field. In a polar (001) fluorite that line is fitted with a tail from each face, which falls to 31% a plane, so its field is the one that the middle would have without the faces' distortions. The values with HSE06's edges are r²SCAN+rVV10's, moved by HSE06's shift of the edge in the film's bulk, so for one bulk their changes are r²SCAN+rVV10's own. These ideal interfaces miss our marks against measured ones, which are rough, oxidised and full of defects. Our 52 barriers with HSE06's edges are a mean of 0.6 eV (28%) off, counting three that we couldn't calculate as wholly wrong, and their changes between electrodes 0.47 eV (94%), with 71% of signs right. In GaN the Fermi level always came out too near the valence band, by up to 1.2 eV. In our own tests, HSE06 in the whole stack differed from its edges alone by a mean of 0.15 eV, and by up to 0.7 (25%). An electrode twice as thick moved two stacks' barriers by up to 0.07 eV (3%), and Quantum ESPRESSO matched VASP's PBEsol barriers to a mean of 0.01 eV (under 1%). Faces of nearly the same energy can have very different barriers, and the search can miss a lower one. Between HfO₂, Hf₀.₅Zr₀.₅O₂ and ZrO₂ on one electrode, beyond the usual shift between those films, 30% of the barriers differed by over 0.25 eV (14% of their mean), and the worst by 2.5 eV, which can reverse the change on switching. So such a difference may come from the face that was found, and not from the film or electrode."], "members": [{"member": "HfO₂", "note": "Its cell has 52 Å², with an electrode strained by up to 3%. The film is reconstructed at the face that the polarisation points towards, which can move a barrier by several tenths of an eV.", "HSE06's edges on r²SCAN+rVV10's line-up": 3.2}, {"member": "Hf₀.₅Zr₀.₅O₂", "note": "Its cell has 53 Å², with an electrode strained by up to 4%. The film is reconstructed at the face that the polarisation points towards, which can move a barrier by several tenths of an eV.", "HSE06's edges on r²SCAN+rVV10's line-up": 2.83}]}, {"quantity": "the electron barrier at the top electrode, with the polarisation pointing towards it, in eV", "methods_and_checks": ["Each is a shorted, periodic stack at 0 K, relaxed in r²SCAN+rVV10 in VASP from one domain, with interfaces that the learned potential PET-MAD proposed. The other methods are single points on that structure. The electrodes are strained onto the film, by amounts and in cells that can differ between members. An alloy is one ordered arrangement. A stack with an electrode of pure Fe, Co or Ni has collinear spin, and any other has no spin, even if it's magnetic. A barrier is the distance from the Fermi level to the film's band edge, extrapolated to its outermost cations along the straight line of the electrostatic potential at its middle's atoms, whose slope is the field. In a polar (001) fluorite that line is fitted with a tail from each face, which falls to 31% a plane, so its field is the one that the middle would have without the faces' distortions. These ideal interfaces miss our marks against measured ones, which are rough, oxidised and full of defects. Our 52 barriers with HSE06's edges are a mean of 0.6 eV (28%) off, counting three that we couldn't calculate as wholly wrong, and their changes between electrodes 0.47 eV (94%), with 71% of signs right. In GaN the Fermi level always came out too near the valence band, by up to 1.2 eV. In our own tests, HSE06 in the whole stack differed from its edges alone by a mean of 0.15 eV, and by up to 0.7 (25%). An electrode twice as thick moved two stacks' barriers by up to 0.07 eV (3%), and Quantum ESPRESSO matched VASP's PBEsol barriers to a mean of 0.01 eV (under 1%). Faces of nearly the same energy can have very different barriers, and the search can miss a lower one. Between HfO₂, Hf₀.₅Zr₀.₅O₂ and ZrO₂ on one electrode, beyond the usual shift between those films, 30% of the barriers differed by over 0.25 eV (14% of their mean), and the worst by 2.5 eV, which can reverse the change on switching. So such a difference may come from the face that was found, and not from the film or electrode."], "members": [{"member": "HfO₂", "note": "Its cell has 52 Å², with an electrode strained by up to 3%. The film is reconstructed at the face that the polarisation points towards, which can move a barrier by several tenths of an eV.", "r²SCAN+rVV10": 2.77, "PBEsol": 2.46, "LDA": 2.35, "RPBE": 2.61, "TASK": 3.34}, {"member": "Hf₀.₅Zr₀.₅O₂", "note": "Its cell has 53 Å², with an electrode strained by up to 4%. The film is reconstructed at the face that the polarisation points towards, which can move a barrier by several tenths of an eV.", "r²SCAN+rVV10": 2.4, "PBEsol": 2.12, "LDA": 2.04, "RPBE": 2.2, "TASK": 2.83}], "agreement": {"margin": 0.05, "all methods": {"on_each_member's_sign": {"agree": 2, "disagree": 0}, "on_each_pair's_order": {"agree": 1, "disagree": 0}}, "PBEsol against r²SCAN+rVV10": {"on_each_member's_sign": {"agree": 2, "disagree": 0}, "on_each_pair's_order": {"agree": 1, "disagree": 0}, "mean_difference": -0.295, "mean_absolute_difference_as_percent_of_the_mean_size": 11.4, "mean_absolute_difference_in_changes_between_members_as_percent_of_their_mean_size": 8.1}, "LDA against r²SCAN+rVV10": {"on_each_member's_sign": {"agree": 2, "disagree": 0}, "on_each_pair's_order": {"agree": 1, "disagree": 0}, "mean_difference": -0.39, "mean_absolute_difference_as_percent_of_the_mean_size": 15.1, "mean_absolute_difference_in_changes_between_members_as_percent_of_their_mean_size": 16.2}, "RPBE against r²SCAN+rVV10": {"on_each_member's_sign": {"agree": 2, "disagree": 0}, "on_each_pair's_order": {"agree": 1, "disagree": 0}, "mean_difference": -0.18, "mean_absolute_difference_as_percent_of_the_mean_size": 7.0, "mean_absolute_difference_in_changes_between_members_as_percent_of_their_mean_size": 10.8}, "TASK against r²SCAN+rVV10": {"on_each_member's_sign": {"agree": 2, "disagree": 0}, "on_each_pair's_order": {"agree": 1, "disagree": 0}, "mean_difference": 0.5, "mean_absolute_difference_as_percent_of_the_mean_size": 19.3, "mean_absolute_difference_in_changes_between_members_as_percent_of_their_mean_size": 37.8}}}, {"quantity": "the electron barrier at the top electrode, with the polarisation pointing away from it, with HSE06's band edges, in eV", "methods_and_checks": ["Each is a shorted, periodic stack at 0 K, relaxed in r²SCAN+rVV10 in VASP from one domain, with interfaces that the learned potential PET-MAD proposed. The other methods are single points on that structure. The electrodes are strained onto the film, by amounts and in cells that can differ between members. An alloy is one ordered arrangement. A stack with an electrode of pure Fe, Co or Ni has collinear spin, and any other has no spin, even if it's magnetic. A barrier is the distance from the Fermi level to the film's band edge, extrapolated to its outermost cations along the straight line of the electrostatic potential at its middle's atoms, whose slope is the field. In a polar (001) fluorite that line is fitted with a tail from each face, which falls to 31% a plane, so its field is the one that the middle would have without the faces' distortions. The values with HSE06's edges are r²SCAN+rVV10's, moved by HSE06's shift of the edge in the film's bulk, so for one bulk their changes are r²SCAN+rVV10's own. These ideal interfaces miss our marks against measured ones, which are rough, oxidised and full of defects. Our 52 barriers with HSE06's edges are a mean of 0.6 eV (28%) off, counting three that we couldn't calculate as wholly wrong, and their changes between electrodes 0.47 eV (94%), with 71% of signs right. In GaN the Fermi level always came out too near the valence band, by up to 1.2 eV. In our own tests, HSE06 in the whole stack differed from its edges alone by a mean of 0.15 eV, and by up to 0.7 (25%). An electrode twice as thick moved two stacks' barriers by up to 0.07 eV (3%), and Quantum ESPRESSO matched VASP's PBEsol barriers to a mean of 0.01 eV (under 1%). Faces of nearly the same energy can have very different barriers, and the search can miss a lower one. Between HfO₂, Hf₀.₅Zr₀.₅O₂ and ZrO₂ on one electrode, beyond the usual shift between those films, 30% of the barriers differed by over 0.25 eV (14% of their mean), and the worst by 2.5 eV, which can reverse the change on switching. So such a difference may come from the face that was found, and not from the film or electrode."], "members": [{"member": "HfO₂", "note": "Its cell has 52 Å², with an electrode strained by up to 3%. The film is reconstructed at the face that the polarisation points towards, which can move a barrier by several tenths of an eV.", "HSE06's edges on r²SCAN+rVV10's line-up": 2.24}, {"member": "Hf₀.₅Zr₀.₅O₂", "note": "Its cell has 53 Å², with an electrode strained by up to 4%. The film is reconstructed at the face that the polarisation points towards, which can move a barrier by several tenths of an eV.", "HSE06's edges on r²SCAN+rVV10's line-up": 1.87}]}, {"quantity": "the electron barrier at the top electrode, with the polarisation pointing away from it, in eV", "methods_and_checks": ["Each is a shorted, periodic stack at 0 K, relaxed in r²SCAN+rVV10 in VASP from one domain, with interfaces that the learned potential PET-MAD proposed. The other methods are single points on that structure. The electrodes are strained onto the film, by amounts and in cells that can differ between members. An alloy is one ordered arrangement. A stack with an electrode of pure Fe, Co or Ni has collinear spin, and any other has no spin, even if it's magnetic. A barrier is the distance from the Fermi level to the film's band edge, extrapolated to its outermost cations along the straight line of the electrostatic potential at its middle's atoms, whose slope is the field. In a polar (001) fluorite that line is fitted with a tail from each face, which falls to 31% a plane, so its field is the one that the middle would have without the faces' distortions. These ideal interfaces miss our marks against measured ones, which are rough, oxidised and full of defects. Our 52 barriers with HSE06's edges are a mean of 0.6 eV (28%) off, counting three that we couldn't calculate as wholly wrong, and their changes between electrodes 0.47 eV (94%), with 71% of signs right. In GaN the Fermi level always came out too near the valence band, by up to 1.2 eV. In our own tests, HSE06 in the whole stack differed from its edges alone by a mean of 0.15 eV, and by up to 0.7 (25%). An electrode twice as thick moved two stacks' barriers by up to 0.07 eV (3%), and Quantum ESPRESSO matched VASP's PBEsol barriers to a mean of 0.01 eV (under 1%). Faces of nearly the same energy can have very different barriers, and the search can miss a lower one. Between HfO₂, Hf₀.₅Zr₀.₅O₂ and ZrO₂ on one electrode, beyond the usual shift between those films, 30% of the barriers differed by over 0.25 eV (14% of their mean), and the worst by 2.5 eV, which can reverse the change on switching. So such a difference may come from the face that was found, and not from the film or electrode."], "members": [{"member": "HfO₂", "note": "Its cell has 52 Å², with an electrode strained by up to 3%. The film is reconstructed at the face that the polarisation points towards, which can move a barrier by several tenths of an eV.", "r²SCAN+rVV10": 1.82, "PBEsol": 1.55, "LDA": 1.46, "RPBE": 1.68, "TASK": 2.29}, {"member": "Hf₀.₅Zr₀.₅O₂", "note": "Its cell has 53 Å², with an electrode strained by up to 4%. The film is reconstructed at the face that the polarisation points towards, which can move a barrier by several tenths of an eV.", "r²SCAN+rVV10": 1.44, "PBEsol": 1.2, "LDA": 1.14, "RPBE": 1.26, "TASK": 1.76}], "agreement": {"margin": 0.05, "all methods": {"on_each_member's_sign": {"agree": 2, "disagree": 0}, "on_each_pair's_order": {"agree": 1, "disagree": 0}}, "PBEsol against r²SCAN+rVV10": {"on_each_member's_sign": {"agree": 2, "disagree": 0}, "on_each_pair's_order": {"agree": 1, "disagree": 0}, "mean_difference": -0.255, "mean_absolute_difference_as_percent_of_the_mean_size": 15.6, "mean_absolute_difference_in_changes_between_members_as_percent_of_their_mean_size": 7.9}, "LDA against r²SCAN+rVV10": {"on_each_member's_sign": {"agree": 2, "disagree": 0}, "on_each_pair's_order": {"agree": 1, "disagree": 0}, "mean_difference": -0.33, "mean_absolute_difference_as_percent_of_the_mean_size": 20.2, "mean_absolute_difference_in_changes_between_members_as_percent_of_their_mean_size": 15.8}, "RPBE against r²SCAN+rVV10": {"on_each_member's_sign": {"agree": 2, "disagree": 0}, "on_each_pair's_order": {"agree": 1, "disagree": 0}, "mean_difference": -0.16, "mean_absolute_difference_as_percent_of_the_mean_size": 9.8, "mean_absolute_difference_in_changes_between_members_as_percent_of_their_mean_size": 10.5}, "TASK against r²SCAN+rVV10": {"on_each_member's_sign": {"agree": 2, "disagree": 0}, "on_each_pair's_order": {"agree": 1, "disagree": 0}, "mean_difference": 0.395, "mean_absolute_difference_as_percent_of_the_mean_size": 24.2, "mean_absolute_difference_in_changes_between_members_as_percent_of_their_mean_size": 39.5}}}, {"quantity": "the upward polarisation in the film's middle, as a share of the bulk's at the same strain, after relaxing from the upward state", "methods_and_checks": ["Each is a shorted, periodic stack at 0 K, relaxed in r²SCAN+rVV10 in VASP from one domain, with interfaces that the learned potential PET-MAD proposed. The other methods are single points on that structure. The electrodes are strained onto the film, by amounts and in cells that can differ between members. An alloy is one ordered arrangement. A stack with an electrode of pure Fe, Co or Ni has collinear spin, and any other has no spin, even if it's magnetic. The barriers' changes on switching also miss our mark. Eight are a mean of 0.7 eV (130%) from measured ones, which is worse than guessing no change. SrRuO₃'s screening length on BaTiO₃ is 2.1 and 3.4 times two measured ones. An electrode twice as thick moved two stacks' changes by 0.05 eV (14 and 10%). Faces of nearly the same energy can have very different barriers, and the search can miss a lower one. Between HfO₂, Hf₀.₅Zr₀.₅O₂ and ZrO₂ on one electrode, beyond the usual shift between those films, 30% of the barriers differed by over 0.25 eV (14% of their mean), and the worst by 2.5 eV, which can reverse the change on switching. So such a difference may come from the face that was found, and not from the film or electrode."], "members": [{"member": "HfO₂", "note": "Its cell has 52 Å², with an electrode strained by up to 3%. The film is reconstructed at the face that the polarisation points towards, which can move a barrier by several tenths of an eV.", "r²SCAN+rVV10": 1.14}, {"member": "Hf₀.₅Zr₀.₅O₂", "note": "Its cell has 53 Å², with an electrode strained by up to 4%. The film is reconstructed at the face that the polarisation points towards, which can move a barrier by several tenths of an eV.", "r²SCAN+rVV10": 1.16}]}, {"quantity": "the top electrode's electron barrier with the polarisation pointing away from it, less that with it pointing towards it, in eV", "methods_and_checks": ["Each is a shorted, periodic stack at 0 K, relaxed in r²SCAN+rVV10 in VASP from one domain, with interfaces that the learned potential PET-MAD proposed. The other methods are single points on that structure. The electrodes are strained onto the film, by amounts and in cells that can differ between members. An alloy is one ordered arrangement. A stack with an electrode of pure Fe, Co or Ni has collinear spin, and any other has no spin, even if it's magnetic. A barrier is the distance from the Fermi level to the film's band edge, extrapolated to its outermost cations along the straight line of the electrostatic potential at its middle's atoms, whose slope is the field. In a polar (001) fluorite that line is fitted with a tail from each face, which falls to 31% a plane, so its field is the one that the middle would have without the faces' distortions. A cubic electrode on a perovskite starts from one registry in both polarities, and otherwise each polarity has its own lowest interfaces. A change in their bonding can outweigh the imperfect screening, and reverse the sign. The barriers' changes on switching also miss our mark. Eight are a mean of 0.7 eV (130%) from measured ones, which is worse than guessing no change. SrRuO₃'s screening length on BaTiO₃ is 2.1 and 3.4 times two measured ones. An electrode twice as thick moved two stacks' changes by 0.05 eV (14 and 10%). Faces of nearly the same energy can have very different barriers, and the search can miss a lower one. Between HfO₂, Hf₀.₅Zr₀.₅O₂ and ZrO₂ on one electrode, beyond the usual shift between those films, 30% of the barriers differed by over 0.25 eV (14% of their mean), and the worst by 2.5 eV, which can reverse the change on switching. So such a difference may come from the face that was found, and not from the film or electrode."], "members": [{"member": "HfO₂", "note": "Its cell has 52 Å², with an electrode strained by up to 3%. The film is reconstructed at the face that the polarisation points towards, which can move a barrier by several tenths of an eV.", "r²SCAN+rVV10": -0.95, "PBEsol": -0.91, "LDA": -0.89, "RPBE": -0.93, "TASK": -1.05}, {"member": "Hf₀.₅Zr₀.₅O₂", "note": "Its cell has 53 Å², with an electrode strained by up to 4%. The film is reconstructed at the face that the polarisation points towards, which can move a barrier by several tenths of an eV.", "r²SCAN+rVV10": -0.96, "PBEsol": -0.92, "LDA": -0.9, "RPBE": -0.94, "TASK": -1.07}], "agreement": {"margin": 0.05, "all methods": {"on_each_member's_sign": {"agree": 2, "disagree": 0}, "on_each_pair's_order": {"agree": 0, "disagree": 0, "too_close_to_tell": 1}}, "PBEsol against r²SCAN+rVV10": {"on_each_member's_sign": {"agree": 2, "disagree": 0}, "on_each_pair's_order": {"agree": 0, "disagree": 0, "too_close_to_tell": 1}, "mean_difference": 0.04, "mean_absolute_difference_as_percent_of_the_mean_size": 4.2, "mean_absolute_difference_in_changes_between_members_as_percent_of_their_mean_size": null}, "LDA against r²SCAN+rVV10": {"on_each_member's_sign": {"agree": 2, "disagree": 0}, "on_each_pair's_order": {"agree": 0, "disagree": 0, "too_close_to_tell": 1}, "mean_difference": 0.06, "mean_absolute_difference_as_percent_of_the_mean_size": 6.3, "mean_absolute_difference_in_changes_between_members_as_percent_of_their_mean_size": null}, "RPBE against r²SCAN+rVV10": {"on_each_member's_sign": {"agree": 2, "disagree": 0}, "on_each_pair's_order": {"agree": 0, "disagree": 0, "too_close_to_tell": 1}, "mean_difference": 0.02, "mean_absolute_difference_as_percent_of_the_mean_size": 2.1, "mean_absolute_difference_in_changes_between_members_as_percent_of_their_mean_size": null}, "TASK against r²SCAN+rVV10": {"on_each_member's_sign": {"agree": 2, "disagree": 0}, "on_each_pair's_order": {"agree": 0, "disagree": 0, "too_close_to_tell": 1}, "mean_difference": -0.105, "mean_absolute_difference_as_percent_of_the_mean_size": 11.0, "mean_absolute_difference_in_changes_between_members_as_percent_of_their_mean_size": null}}}, {"quantity": "the top electrode's effective screening length, in Å", "methods_and_checks": ["Each is a shorted, periodic stack at 0 K, relaxed in r²SCAN+rVV10 in VASP from one domain, with interfaces that the learned potential PET-MAD proposed. The other methods are single points on that structure. The electrodes are strained onto the film, by amounts and in cells that can differ between members. An alloy is one ordered arrangement. A stack with an electrode of pure Fe, Co or Ni has collinear spin, and any other has no spin, even if it's magnetic. A barrier is the distance from the Fermi level to the film's band edge, extrapolated to its outermost cations along the straight line of the electrostatic potential at its middle's atoms, whose slope is the field. In a polar (001) fluorite that line is fitted with a tail from each face, which falls to 31% a plane, so its field is the one that the middle would have without the faces' distortions. The effective screening length is ε₀ times the barrier's change on switching, over the displacement field's. A cubic electrode on a perovskite starts from one registry in both polarities, and otherwise each polarity has its own lowest interfaces. A change in their bonding can outweigh the imperfect screening, and reverse the sign. The barriers' changes on switching also miss our mark. Eight are a mean of 0.7 eV (130%) from measured ones, which is worse than guessing no change. SrRuO₃'s screening length on BaTiO₃ is 2.1 and 3.4 times two measured ones. An electrode twice as thick moved two stacks' changes by 0.05 eV (14 and 10%). Faces of nearly the same energy can have very different barriers, and the search can miss a lower one. Between HfO₂, Hf₀.₅Zr₀.₅O₂ and ZrO₂ on one electrode, beyond the usual shift between those films, 30% of the barriers differed by over 0.25 eV (14% of their mean), and the worst by 2.5 eV, which can reverse the change on switching. So such a difference may come from the face that was found, and not from the film or electrode."], "members": [{"member": "HfO₂", "note": "Its cell has 52 Å², with an electrode strained by up to 3%. The film is reconstructed at the face that the polarisation points towards, which can move a barrier by several tenths of an eV.", "r²SCAN+rVV10": -0.065}, {"member": "Hf₀.₅Zr₀.₅O₂", "note": "Its cell has 53 Å², with an electrode strained by up to 4%. The film is reconstructed at the face that the polarisation points towards, which can move a barrier by several tenths of an eV.", "r²SCAN+rVV10": -0.065}]}, {"quantity": "the field along the polarisation, in MV/cm", "methods_and_checks": ["Each is a shorted, periodic stack at 0 K, relaxed in r²SCAN+rVV10 in VASP from one domain, with interfaces that the learned potential PET-MAD proposed. The other methods are single points on that structure. The electrodes are strained onto the film, by amounts and in cells that can differ between members. An alloy is one ordered arrangement. A stack with an electrode of pure Fe, Co or Ni has collinear spin, and any other has no spin, even if it's magnetic. A barrier is the distance from the Fermi level to the film's band edge, extrapolated to its outermost cations along the straight line of the electrostatic potential at its middle's atoms, whose slope is the field. In a polar (001) fluorite that line is fitted with a tail from each face, which falls to 31% a plane, so its field is the one that the middle would have without the faces' distortions. A cubic electrode on a perovskite starts from one registry in both polarities, and otherwise each polarity has its own lowest interfaces. A change in their bonding can outweigh the imperfect screening, and reverse the sign. The barriers' changes on switching also miss our mark. Eight are a mean of 0.7 eV (130%) from measured ones, which is worse than guessing no change. SrRuO₃'s screening length on BaTiO₃ is 2.1 and 3.4 times two measured ones. An electrode twice as thick moved two stacks' changes by 0.05 eV (14 and 10%). Faces of nearly the same energy can have very different barriers, and the search can miss a lower one. Between HfO₂, Hf₀.₅Zr₀.₅O₂ and ZrO₂ on one electrode, beyond the usual shift between those films, 30% of the barriers differed by over 0.25 eV (14% of their mean), and the worst by 2.5 eV, which can reverse the change on switching. So such a difference may come from the face that was found, and not from the film or electrode."], "members": [{"member": "HfO₂", "note": "Its cell has 52 Å², with an electrode strained by up to 3%. The film is reconstructed at the face that the polarisation points towards, which can move a barrier by several tenths of an eV.", "r²SCAN+rVV10": 5.47, "PBEsol": 5.21, "LDA": 5.12, "RPBE": 5.32, "TASK": 6.04}, {"member": "Hf₀.₅Zr₀.₅O₂", "note": "Its cell has 53 Å², with an electrode strained by up to 4%. The film is reconstructed at the face that the polarisation points towards, which can move a barrier by several tenths of an eV.", "r²SCAN+rVV10": 5.49, "PBEsol": 5.26, "LDA": 5.16, "RPBE": 5.36, "TASK": 6.12}], "agreement": {"margin": 0.3, "all methods": {"on_each_member's_sign": {"agree": 2, "disagree": 0}, "on_each_pair's_order": {"agree": 0, "disagree": 0, "too_close_to_tell": 1}}, "PBEsol against r²SCAN+rVV10": {"on_each_member's_sign": {"agree": 2, "disagree": 0}, "on_each_pair's_order": {"agree": 0, "disagree": 0, "too_close_to_tell": 1}, "mean_difference": -0.245, "mean_absolute_difference_as_percent_of_the_mean_size": 4.5, "mean_absolute_difference_in_changes_between_members_as_percent_of_their_mean_size": null}, "LDA against r²SCAN+rVV10": {"on_each_member's_sign": {"agree": 2, "disagree": 0}, "on_each_pair's_order": {"agree": 0, "disagree": 0, "too_close_to_tell": 1}, "mean_difference": -0.34, "mean_absolute_difference_as_percent_of_the_mean_size": 6.2, "mean_absolute_difference_in_changes_between_members_as_percent_of_their_mean_size": null}, "RPBE against r²SCAN+rVV10": {"on_each_member's_sign": {"agree": 2, "disagree": 0}, "on_each_pair's_order": {"agree": 0, "disagree": 0, "too_close_to_tell": 1}, "mean_difference": -0.14, "mean_absolute_difference_as_percent_of_the_mean_size": 2.6, "mean_absolute_difference_in_changes_between_members_as_percent_of_their_mean_size": null}, "TASK against r²SCAN+rVV10": {"on_each_member's_sign": {"agree": 2, "disagree": 0}, "on_each_pair's_order": {"agree": 0, "disagree": 0, "too_close_to_tell": 1}, "mean_difference": 0.6, "mean_absolute_difference_as_percent_of_the_mean_size": 10.9, "mean_absolute_difference_in_changes_between_members_as_percent_of_their_mean_size": null}}}]}